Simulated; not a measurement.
{"formula": "Rb2YUTe4", "space_group": "P2/m", "property": "magnetic ground state among collinear orders", "method": {"name": "r²SCAN+rVV10", "program": "dft", "known_error": "On compounds of Ce, Yb and the actinides in our tests, it told rightly whether a magnet has a net moment or is an antiferromagnet in 29 of 41, and gave moments to 30 of 43 that have no magnetic order. Its competing phases and elements may have used any of our builds. Put on one zero, their energies agreed within 0.13 meV per atom in nine of ten, but about one magnetic run in fifty ended in another state."}, "notes": ["The moments are spins alone, and a site's is that within a sphere whose radius is about 0.4 of its atom's shortest bond.", "The values with spin–orbit coupling rest on a further run, with no atom moved and the spins started along c. All the others leave it out. A small change in an actinide's spin doesn't show that the coupling matters little.", "A partly filled 5f shell has several states in r²SCAN, and a calculation can end in one that is up to 0.1 eV per atom above the lowest, with another gap and another ranking of the magnetic orders.", "The moments on uranium are the spins alone, without the orbital moment, which opposes the spin and is usually as large or larger. The real moments on uranium, and their order, may be quite different, or they may vanish.", "The ground state's two gaps alone don't show whether spin–orbit coupling has inverted the bands.", "With spin–orbit coupling a gap in r²SCAN+rVV10 is usually too narrow, unless the bands are inverted, so it needn't be nearer the real one than the gap without."], "caution": "Some of these results are doubtful; see the notes after them.", "structure": {"cell": {"a": 7.903, "b": 4.557, "c": 8.835, "beta": 107.29}, "sites": [["Rb", "1a", 0, 0, 0], ["Rb", "1e", 0.5, 0.5, 0], ["Y", "1f", 0, 0.5, 0.5], ["U", "1g", 0.5, 0, 0.5], ["Te", "2m", 0.2281, 0, 0.7033], ["Te", "2n", 0.2577, 0.5, 0.2936]], "relaxed_in": "r²SCAN+rVV10", "starting_structure": "a calculated one from the Alexandria database"}, "values": {"magnetic_order": "antiferromagnetic", "kind_of_order_is_decided_in_this_method": true, "net_moment_μB_per_formula_unit": 0.0, "site_moments_μB": {"U": [2.82, -2.82]}, "with_spin_orbit": {"sizes_of_spin_moments_μB": {"U": 2.69}}, "without_it_on_the_same_k_points": {"sizes_of_spin_moments_μB": {"U": 2.82}}}, "ground_state": {"method": "r²SCAN+rVV10", "program": "dft", "energy_above_hull_meV_per_atom": 3}, "notes_on_the_results": {"notes": ["By their coarse meshes of k-points, the list's energies can be several meV off.", "Spins are parallel out to 4.56 Å, and opposed in all of the U–U pairs at 7.90 Å and in all at 8.84 Å. The spins form alternating (1 0 −1) layers, 6.7 Å apart.", "This is the lowest state found from nine collinear starts. The list's distances and energies, per U, are from rougher runs with fewer k-points, on the structure relaxed from parallel spins. With the two compared states relaxed and with the full k-points, this state lies 9.3 meV per U below parallel spins. The list leaves out further states, from −2.0 up.", "In r²SCAN+rVV10, a gap as narrow as this crystal's is often half the real one, or less."]}}